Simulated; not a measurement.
{"material": "amorphous SiO₂/largely crystalline HfO₂ with an oxide layer of P", "family": "dipole layers between amorphous silica and largely crystalline hafnia", "design": {"dopant": "P", "codopant": null, "share": 50}, "added_cations_1e14_per_cm2": {"P": 7.26}, "method": "Learned potentials made this structure. NEP89 quenched the two films, and PET-MAD relaxed them, and then, with every mass set to 25 u, melted the middle of the stack at 5000 K, held it at 3200 K for 4.5 ps, cooled it to 1400 K in 9 ps and then to 100 K, and relaxed it. r²SCAN at 500 eV (PAW, Γ point, dipole correction) then relaxed it for up to 12 steps, towards 0.12 eV/Å. Atoms tagged 0 stayed where the potentials put them, and those tagged 2 moved as one body. The undoped stacks' and crystalline oxides' values were calculated beforehand in the DFT code, with the same PAW files. A threshold shift is the vacuum step of a blank, which is the same stack with a layer of HfO₂, less this stack's. In trials with P alone, no chain of bonds joined the silica to the hafnia in 3 of 16 cells. The shift of such a cell is that of two separate faces with the oxide between them, and not of a bonded gate stack.", "check_against_measurements": "This method missed its check: for six elements, differences between mean shifts were 0.32 V off, where 0.25 was allowed and predicting no change gives 0.44. That supports a large change's direction, and not its size. The other quantities are unchecked. No measured shift was compared for P.", "limits": "There is no silicon channel, gate metal or fixed charge, and the layer was put at the interface by hand. The potentials have no explicit long-range electrostatics. PET-MAD's energies favour large dipoles more than r²SCAN's do, so it probably exaggerates differences between layers. The slab's free faces can set its gap. The melt's height is fixed by an assumed volume for each oxide, which the added thickness mostly repeats.", "note": "This is one small glass. Its step scatters from glass to glass by 0.6 to 1.2 V, depending on the layer, so only the mean of many is a prediction. A state's shares are as the DFT code divides it among the atoms, and another division would give other shares.", "zero_of_the_shifts": "The blank only adds HfO₂ to HfO₂, which should shift nothing, yet its vacuum step lies 0.26 ± 0.05 V from that of the stack with no layer, for an unknown cause. So the zero of these shifts is unsure by about that much, and those from the blank were mostly more negative than the measured ones.", "threshold_shift_of_all_cells_V": {"mean": -0.386, "standard_error": 0.126, "cells": 123, "mean_from_the_stack_with_no_layer": -0.117}, "r2SCAN": {"vacuum_step_hafnia_less_silica_eV": -0.05, "slab_gap_eV": 2.677, "highest_filled_state_shares": {"Si": 0.0, "O": 0.94, "Hf": 0.05, "P": 0.0}, "lowest_empty_state_shares": {"Si": 0.0, "O": 0.53, "Hf": 0.02, "P": 0.45}, "threshold_shift_V": -1.551, "largest_force_left_eV_per_angstrom": 0.117, "dopants": {"P": {"effective_coordination_number": 3.73, "oxygen_bond_angstrom": 1.524, "share_of_its_oxygens_on_Si": 0.15, "share_of_its_oxygens_on_Hf": 0.59}}, "Si_O_Si_bridges": 46, "oxygens_on_one_Si": 4, "O_O_bonds": 0}, "structure_from_the_learned_potentials": {"cell_angstrom": [10.5, 10.5, 30.0], "elements": "Si Si Si Si O Si O O O O O O O O Si O Si O O O O Si Si O Si O Si Si O Si O Si O O Si O O Si Si O Si O O O Si O Si O O O O O O O O Si O O O Si O O O O O O Si O O O Si O O O O Hf Hf Hf O O Hf O Hf O Hf O O Hf O O Hf Hf O O Hf Hf O O Hf Hf O O O O Hf O O Hf O Hf O O Hf O O O O O O O Hf O O O O Hf Hf O O O O O Hf Hf O O O O O O O O Hf Hf O O O O O O O P O O O O P O P O P O P O O P O O O P P O", "tags": "1011010101001010100110011001000000101001000111001101111100101101010111101222222221111221111221211111112211122121212122121112112122111222121222221111111111111111111111111111", "positions_angstrom": [[6.006, 10.269, 13.096], [0.029, 0.477, 6.119], [4.439, 1.166, 10.892], [1.496, 1.075, 9.83], [0.359, 4.674, 5.479], [9.509, 2.602, 10.975], [9.82, 3.483, 7.501], [8.867, 1.231, 11.573], [0.684, 6.24, 7.689], [7.048, 9.896, 11.959], [0.181, 1.954, 5.467], [3.672, 9.9, 7.771], [10.214, 7.455, 9.97], [10.15, 7.222, 5.49], [4.492, 3.826, 9.431], [7.643, 7.976, 5.568], [10.304, 6.131, 9.031], [6.54, 6.491, 7.366], [8.519, 3.264, 5.199], [5.074, 0.038, 9.894], [1.306, 8.13, 11.955], [5.299, 6.483, 8.378], [2.772, 0.63, 7.169], [8.068, 4.039, 15.924], [8.489, 10.184, 11.285], [7.267, 3.893, 7.421], [9.726, 9.904, 8.639], [1.957, 4.964, 10.671], [4.418, 3.445, 7.87], [9.18, 8.419, 5.995], [9.658, 9.838, 5.319], [4.358, 3.107, 6.3], [4.987, 6.878, 5.288], [2.139, 1.494, 8.397], [0.027, 4.916, 12.789], [1.559, 10.446, 6.327], [4.029, 7.173, 15.041], [0.732, 6.16, 6.059], [6.57, 6.749, 5.778], [5.232, 7.994, 8.993], [3.713, 6.039, 5.95], [9.44, 8.628, 7.614], [3.912, 6.239, 7.554], [5.044, 2.597, 10.37], [4.303, 9.31, 9.162], [2.669, 6.398, 10.461], [8.556, 4.02, 8.376], [9.779, 0.637, 7.563], [4.968, 0.837, 12.438], [9.895, 6.359, 12.362], [2.232, 6.563, 5.557], [0.484, 2.194, 10.41], [5.333, 5.249, 9.476], [9.399, 9.021, 11.94], [8.554, 3.178, 9.773], [10.287, 7.737, 11.588], [7.074, 5.351, 5.128], [8.817, 5.601, 8.699], [9.65, 3.697, 12.177], [9.993, 3.36, 5.89], [0.538, 4.971, 9.903], [2.801, 1.041, 10.842], [3.708, 4.437, 5.602], [0.605, 10.191, 9.547], [3.584, 1.677, 6.211], [1.562, 4.763, 12.238], [7.146, 3.866, 5.796], [2.985, 3.939, 10.021], [3.146, 8.893, 10.223], [8.483, 9.97, 9.671], [2.702, 7.775, 11.271], [5.812, 2.971, 5.566], [3.8, 2.622, 16.553], [0.687, 6.652, 24.82], [7.69, 6.651, 24.812], [4.19, 0.032, 23.342], [5.939, 2.697, 24.442], [7.689, 0.034, 23.343], [5.939, 4.168, 23.05], [9.442, 6.696, 22.857], [9.438, 2.697, 24.449], [4.792, 8.005, 20.496], [2.845, 6.935, 17.336], [3.804, 2.776, 20.684], [1.132, 9.444, 19.506], [5.941, 6.695, 22.857], [9.44, 4.168, 23.058], [2.466, 6.735, 20.652], [9.123, 3.577, 18.96], [5.843, 0.799, 19.215], [8.324, 5.072, 17.864], [7.69, 5.282, 23.339], [7.685, 3.845, 24.87], [0.85, 5.446, 21.17], [0.69, 5.284, 23.345], [0.427, 4.448, 19.447], [4.512, 0.111, 21.266], [8.684, 0.82, 18.861], [1.806, 1.808, 17.21], [6.065, 9.586, 20.185], [3.547, 3.134, 13.943], [7.275, 2.962, 20.856], [2.436, 1.448, 22.86], [2.438, 9.42, 23.058], [8.841, 1.93, 20.645], [2.169, 0.607, 18.883], [5.684, 3.588, 15.218], [0.687, 0.035, 23.345], [5.941, 1.445, 22.859], [5.544, 1.905, 20.798], [2.436, 6.699, 22.861], [2.084, 5.758, 18.871], [4.189, 5.283, 23.341], [1.974, 5.616, 15.997], [4.191, 6.649, 24.815], [7.584, 0.293, 21.232], [9.438, 9.419, 23.053], [4.19, 3.842, 24.868], [4.129, 5.572, 21.183], [5.94, 9.417, 23.053], [5.937, 6.457, 20.835], [0.291, 2.824, 20.808], [7.798, 5.605, 21.3], [0.689, 1.402, 24.82], [7.295, 6.706, 16.74], [9.171, 7.082, 20.851], [2.439, 2.696, 24.445], [0.868, 0.163, 21.1], [7.688, 9.093, 24.87], [0.686, 9.094, 24.87], [0.604, 7.963, 20.758], [0.087, 4.929, 14.429], [2.076, 1.856, 20.588], [2.438, 7.947, 24.446], [4.19, 9.092, 24.869], [0.69, 3.845, 24.872], [8.368, 10.327, 16.498], [7.69, 1.402, 24.819], [7.505, 8.116, 20.714], [4.188, 1.4, 24.814], [2.439, 4.169, 23.056], [9.439, 1.448, 22.863], [5.94, 7.945, 24.442], [9.438, 7.946, 24.443], [6.948, 1.763, 16.326], [2.843, 9.218, 14.139], [1.748, 3.081, 18.757], [6.76, 0.195, 14.514], [2.332, 0.401, 15.83], [6.367, 8.601, 18.246], [2.071, 8.549, 16.478], [4.221, 3.088, 15.22], [1.178, 3.262, 15.908], [5.268, 8.951, 13.699], [6.442, 3.808, 17.722], [10.26, 5.07, 16.944], [6.848, 3.313, 16.378], [2.593, 8.157, 19.07], [6.287, 7.162, 17.784], [10.409, 1.148, 17.111], [3.959, 8.143, 13.94], [8.913, 1.557, 14.622], [7.89, 0.852, 15.359], [10.069, 9.394, 18.166], [3.734, 7.531, 12.525], [1.765, 9.554, 15.336], [6.696, 6.133, 18.936], [0.407, 9.498, 14.811], [4.811, 6.77, 17.511], [9.391, 0.19, 17.694], [0.744, 4.714, 15.827], [9.538, 6.145, 19.13]]}, "structure_after_r2SCAN": {"cell_angstrom": [10.5, 10.5, 30.0], "elements": "Si Si Si Si O Si O O O O O O O O Si O Si O O O O Si Si O Si O Si Si O Si O Si O O Si O O Si Si O Si O O O Si O Si O O O O O O O O Si O O O Si O O O O O O Si O O O Si O O O O Hf Hf Hf O O Hf O Hf O Hf O O Hf O O Hf Hf O O Hf Hf O O Hf Hf O O O O Hf O O Hf O Hf O O Hf O O O O O O O Hf O O O O Hf Hf O O O O O Hf Hf O O O O O O O O Hf Hf O O O O O O O P O O O O P O P O P O P O O P O O O P P O", "tags": "1011010101001010100110011001000000101001000111001101111100101101010111101222222221111221111221211111112211122121212122121112112122111222121222221111111111111111111111111111", "positions_angstrom": [[6.003, 10.433, 13.03], [0.029, 0.477, 6.119], [4.389, 1.201, 10.854], [1.462, 1.093, 9.824], [0.359, 4.674, 5.479], [9.46, 2.598, 10.956], [9.82, 3.483, 7.501], [8.806, 1.237, 11.551], [0.684, 6.24, 7.689], [6.969, 9.905, 11.878], [0.181, 1.954, 5.467], [3.672, 9.9, 7.771], [10.231, 7.529, 9.881], [10.15, 7.222, 5.49], [4.47, 3.848, 9.423], [7.643, 7.976, 5.568], [10.298, 6.155, 9.018], [6.54, 6.491, 7.366], [8.519, 3.264, 5.199], [5.012, 0.022, 9.914], [1.261, 8.094, 11.938], [5.299, 6.483, 8.378], [2.772, 0.63, 7.169], [7.941, 4.549, 15.644], [8.424, 10.199, 11.24], [7.267, 3.893, 7.421], [9.726, 9.904, 8.639], [1.952, 4.994, 10.691], [4.418, 3.445, 7.87], [9.18, 8.419, 5.995], [9.658, 9.838, 5.319], [4.358, 3.107, 6.3], [4.987, 6.878, 5.288], [2.139, 1.494, 8.397], [-0.098, 4.986, 12.688], [1.559, 10.446, 6.327], [3.783, 7.513, 14.924], [0.732, 6.16, 6.059], [6.57, 6.749, 5.778], [5.212, 7.991, 9.005], [3.713, 6.039, 5.95], [9.44, 8.628, 7.614], [3.912, 6.239, 7.554], [5.024, 2.605, 10.318], [4.267, 9.299, 9.157], [2.733, 6.396, 10.538], [8.556, 4.02, 8.376], [9.779, 0.637, 7.563], [4.934, 0.956, 12.383], [9.756, 6.386, 12.163], [2.232, 6.563, 5.557], [0.435, 2.206, 10.382], [5.335, 5.252, 9.473], [9.351, 9.045, 11.877], [8.509, 3.161, 9.747], [10.239, 7.775, 11.506], [7.074, 5.351, 5.128], [8.817, 5.601, 8.699], [9.57, 3.732, 12.109], [9.993, 3.36, 5.89], [0.55, 5.022, 9.89], [2.756, 1.065, 10.837], [3.708, 4.437, 5.602], [0.584, 10.203, 9.552], [3.584, 1.677, 6.211], [1.463, 4.813, 12.226], [7.146, 3.866, 5.796], [2.966, 3.962, 10.022], [3.017, 8.892, 10.098], [8.451, 9.994, 9.626], [2.67, 7.829, 11.234], [5.812, 2.971, 5.566], [3.758, 3.039, 16.208], [0.492, 7.19, 24.448], [7.496, 7.189, 24.441], [3.995, 0.571, 22.97], [5.744, 3.235, 24.071], [7.495, 0.573, 22.972], [5.745, 4.706, 22.678], [9.247, 7.234, 22.485], [9.244, 3.235, 24.077], [4.632, 8.57, 20.107], [2.661, 7.39, 16.994], [3.654, 3.34, 20.344], [0.981, 9.946, 19.219], [5.746, 7.233, 22.485], [9.246, 4.706, 22.687], [2.259, 7.215, 20.287], [8.905, 4.114, 18.718], [5.672, 1.351, 18.818], [8.159, 5.576, 17.591], [7.495, 5.82, 22.968], [7.491, 4.383, 24.498], [0.659, 5.958, 20.792], [0.495, 5.822, 22.973], [0.283, 4.915, 19.08], [4.319, 0.674, 20.881], [8.586, 1.419, 18.546], [1.846, 2.196, 16.956], [5.896, 10.136, 19.778], [3.502, 3.512, 13.587], [7.107, 3.51, 20.566], [2.242, 1.986, 22.488], [2.244, 9.959, 22.687], [8.682, 2.495, 20.353], [2.134, 1.047, 18.624], [5.56, 4.16, 14.911], [0.493, 0.573, 22.974], [5.747, 1.983, 22.488], [5.389, 2.446, 20.426], [2.241, 7.237, 22.49], [1.924, 6.209, 18.513], [3.995, 5.821, 22.969], [1.839, 5.96, 15.712], [3.996, 7.188, 24.444], [7.38, 0.852, 20.855], [9.244, 9.957, 22.682], [3.996, 4.38, 24.496], [3.947, 6.125, 20.81], [5.746, 9.955, 22.681], [5.741, 7.02, 20.474], [0.167, 3.332, 20.462], [7.613, 6.167, 20.921], [0.494, 1.94, 24.448], [7.054, 7.165, 16.35], [8.984, 7.617, 20.478], [2.245, 3.235, 24.074], [0.679, 0.689, 20.762], [7.493, 9.631, 24.498], [0.492, 9.633, 24.499], [0.441, 8.48, 20.444], [-0.127, 5.206, 14.295], [1.963, 2.357, 20.286], [2.244, 8.485, 24.075], [3.995, 9.63, 24.498], [0.495, 4.383, 24.501], [8.302, 10.878, 16.254], [7.495, 1.94, 24.447], [7.353, 8.685, 20.317], [3.994, 1.938, 24.443], [2.245, 4.707, 22.685], [9.244, 1.986, 22.491], [5.745, 8.483, 24.071], [9.244, 8.484, 24.071], [6.773, 2.275, 15.932], [2.778, 9.576, 13.848], [1.624, 3.528, 18.418], [6.852, 0.538, 14.269], [2.335, 0.74, 15.586], [6.202, 9.11, 17.836], [1.706, 8.896, 16.058], [4.137, 3.548, 14.879], [1.154, 3.574, 15.603], [5.244, 9.212, 13.792], [6.275, 4.278, 17.414], [10.208, 5.302, 16.786], [6.704, 3.836, 16.061], [2.392, 8.624, 18.692], [6.105, 7.657, 17.426], [10.422, 1.562, 16.862], [3.876, 8.483, 13.827], [8.854, 2.13, 14.412], [7.842, 1.376, 15.11], [9.879, 9.881, 17.949], [3.808, 7.847, 12.408], [1.64, 10.008, 14.985], [6.569, 6.669, 18.593], [0.357, 10.168, 14.309], [4.616, 7.253, 17.286], [9.316, 0.717, 17.448], [0.656, 4.999, 15.626], [9.395, 6.681, 18.747]]}, "run_times": ["melt and quench of 2 cells with the learned potential PET-MAD, 64 runs (172 atoms): 2,562 to 6,478 s each on 4 vCPUs (AMD EPYC, Intel Xeon).", "r²SCAN relaxation, 127 runs (172 atoms): 106 to 929 s each on 16 vCPUs (AMD EPYC, Intel Xeon).", "HSE06 single point, 4 runs (172 atoms): 365 to 768 s each on 16 vCPUs (AMD EPYC, Intel Xeon)."]}